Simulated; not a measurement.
{"formula": "Cs3In2Cl7", "space_group": "I4/mmm", "property": "band gap", "method": {"name": "HSE06, without phonons or spin–orbit coupling, but for the values that name the coupling", "program": "dft", "known_error": "In our tests HSE06 closed several narrow gaps, of up to 0.3 eV, and an optical one of 0.75 eV. A zero can also be false where the real crystal has a lower symmetry."}, "notes": ["The calculation keeps the crystal's symmetry, so it could miss a gap that needs orbitals or charges to order, or atoms to pair."], "caution": "The crystal's structure or ground state is in some doubt; see the notes after the results.", "structure": {"cell": {"a": 5.342, "c": 27.892}, "sites": [["Cs", "2a", 0, 0, 0], ["Cs", "4e", 0, 0, 0.1822], ["In", "4e", 0, 0, 0.4016], ["Cl", "2b", 0, 0, 0.5], ["Cl", "4e", 0, 0, 0.3046], ["Cl", "8g", 0, 0.5, 0.096]], "relaxed_in": "r²SCAN+rVV10", "starting_structure": "a calculated one from the Alexandria database"}, "values": {"band_gap_eV": 0.0, "band_gap_with_spin_orbit_eV": 0.0}, "ground_state": {"method": "r²SCAN+rVV10", "program": "dft", "energy_above_hull_meV_per_atom": 72, "band_gap_eV": 0.0, "magnetic_order": "none"}, "notes_on_the_results": {"notes": ["When HSE06 is made self-consistent with spin–orbit coupling, there is still no gap.", "The remaining notes are on the crystal's structure and ground state.", "In our runs, under 1% of the halogen-rich crystals that began from a measured structure were metals without moments. So the real crystal may distort, split its valences or take moments, and have a gap, though HSE06 seldom opened one in such a metal's own structure."]}, "run_times": {"this_property": ["HSE06 single point with band energies (12 atoms, 49 k-points, bands at 5 k-points): 37 s on 16 vCPUs (Intel Xeon).", "r²SCAN+SOC single point with band energies (12 atoms, 72 k-points, with a search for the band edges over many further k-points): 19 s on 16 vCPUs (Intel Xeon).", "HSE06+SOC single point with band energies (12 atoms, 49 k-points, bands at 4 k-points): 2.5 min on 32 vCPUs (Intel Xeon).", "r²SCAN single point, 2 runs (12 atoms): 8 s (25 k-points) and 19 s (243 k-points) on 4 vCPUs (Intel Xeon).", "r²SCAN single point with band energies (12 atoms, 128 k-points, bands at 65 k-points): 16 s on 16 vCPUs (Intel Xeon).", "Together these used 1.7 vCPU-hours."]}}